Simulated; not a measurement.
{"formula": "LaNiBi", "space_group": "F-43m", "property": "surface energy and band edges", "of": {"face": "(1 0 0)", "terminations": ["Ni, with LaBi at 1.68 Å beneath it as cut", "LaBi, with Ni at 1.68 Å beneath it as cut"]}, "method": {"name": "r²SCAN on a slab, with HSE06 for the band edges that are marked so", "program": "dft", "known_error": "In our tests on ten faces, ionisation energies were on average 0.4 eV off in HSE06 and 0.8 in r²SCAN, and up to 1.1 and 1.7 too low (MgO), and seven faces' affinities 0.3 and 0.4 eV off on average, and up to 0.9 and 1.2; the surface energy is untested."}, "notes": ["The slab has no spin, so any moment that Ni would take up at the face is left out.", "The band edges are the crystal's own, and leave out the face's states in the gap, which either side may hold.", "The cut breaks 8.9 La–Bi (3.35 Å), 8.9 La–Ni (2.90 Å) and 8.9 Ni–Bi (2.90 Å) bonds per nm², for the two new faces together.", "The slab's two sides differ, so its energy and stress are their means, and any pair of numbers is in the order of the terminations.", "The slab is bare and stoichiometric. A learned potential (PET-OMat) chose its cut and starting positions, from which r²SCAN relaxed it, with its middle held. A reconstruction may have been missed.", "The remaining notes are on the crystal's structure and ground state.", "Without spin–orbit coupling, the gap in r²SCAN of a compound of Pb, Bi or Po can be far wider than the real one, as it is in PbTe and Bi₂Te₃.", "With spin–orbit coupling a gap in r²SCAN is usually too narrow, so it needn't be nearer the real one than the gap without."], "caution": "Some of these results are doubtful; see the notes after them.", "values": {"mean_surface_energy_J_per_m2": 0.87, "ionisation_energy_eV": [3.88, 3.29], "electron_affinity_eV": [3.37, 2.78], "ionisation_energy_hse06_eV": [3.86, 3.4], "electron_affinity_hse06_eV": [3.3, 2.84], "filled_surface_states_above_valence_top_eV": 0.24, "empty_surface_states_below_conduction_bottom_eV": 0.15, "mean_tensile_surface_stress_averaged_over_directions_N_per_m": -0.3, "outer_atoms_move_out_from_slab_middle_A": [{"Ni": -0.68}, {"La": -0.03, "Bi": -0.02}]}, "structure": {"cell": {"a": 6.705}, "sites": [["La", "4a", 0, 0, 0], ["Ni", "4c", 0.25, 0.25, 0.25], ["Bi", "4b", 0.5, 0.5, 0.5]], "relaxed_in": "r²SCAN", "starting_structure": "a calculated one from the Open Quantum Materials Database", "slab": {"atoms": 21, "thickness_A": 23.5, "surface_cell": {"a": 4.74, "b": 4.74, "gamma": 90.0}}}, "ground_state": {"method": "r²SCAN", "program": "dft", "energy_above_hull_meV_per_atom": 115, "magnetic_order": "none"}, "notes_on_the_results": {"notes": ["The slab has a gap of at most 0.2 eV, because its faces have states of their own or charge passes between them. Moments or a larger reconstruction could widen the gap and lower the energy.", "The values leave out spin–orbit coupling, which takes the crystal's gap from 0.50 to 0.39 eV, and can move both band edges.", "Another cut of this face gives 0.84 J/m².", "The remaining notes are on the crystal's structure and ground state.", "Learned potentials relaxed some other structures of this formula and put them higher, and DFT didn't calculate them, so one may still be lower."]}, "run_times": {"this_property": ["The learned potential PET-OMat, first guess at the structure, which DFT may not use (3 atoms): 10 s on 4 vCPUs (Intel Xeon).", "The learned potential PET-OMat, screening and relaxations of candidate slabs, 3 runs (at most 128 atoms): from 22 s (1 face) to 78 s (8 faces) on 16 vCPUs, summing to 2.1 min.", "r²SCAN single point, 18 runs: from 13 s (3 atoms, 324 k-points) to 4.6 min (6 atoms, 1,428 k-points) on 4 vCPUs (Intel Xeon), summing to 22 min.", "r²SCAN single point, 8 runs (cell with vacuum): from 31 s (18 atoms, 144 k-points) to 4.1 min (36 atoms, 84 k-points) on 16 vCPUs (Intel Xeon), summing to 11 min.", "r²SCAN relaxation in a fixed cell, 8 runs (cell with vacuum): from 22 s (15 atoms, 25 k-points, 5 steps) to 1.9 min (42 atoms, 16 k-points, 3 steps) on 16 vCPUs (Intel Xeon), summing to 6.9 min.", "r²SCAN relaxation in a fixed cell (12 atoms, 25 k-points, cell with vacuum, 5 steps): 55 s on 4 vCPUs (Intel Xeon).", "r²SCAN single point with band energies, 3 runs (cell with vacuum): from 61 s (21 atoms, 36 k-points, bands at 28 k-points) to 2.2 min (42 atoms, 25 k-points, bands at 16 k-points) on 16 vCPUs (Intel Xeon), summing to 4.3 min.", "r²SCAN single point with band energies (3 atoms, 6×6×6 k-mesh, bands at 1 k-point): 6 s on 4 vCPUs (Intel Xeon).", "HSE06 single point with band energies (3 atoms, 6×6×6 k-mesh, bands at 4 k-points): 19 s on 16 vCPUs (AMD EPYC).", "HSE06 single point, 4 runs (cell with vacuum): from 40 s (12 atoms, 25 k-points) to 2.7 min (30 atoms, 9 k-points) on 16 vCPUs (Intel Xeon), summing to 7.1 min.", "Together these used 10 vCPU-hours.", "These runs were for 5 cuts of its faces together."]}}